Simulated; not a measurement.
{"formula": "BiRuSbO6", "space_group": "P-31c", "property": "surface energy and band edges", "of": {"face": "(1 0 -1 0)", "termination": "half a plane of Bi2O4, with RuSb at 1.52 Å beneath it as cut"}, "method": {"name": "r²SCAN on a slab, with HSE06 for the band edges that are marked so", "program": "dft", "known_error": "Magnets with a gap are untested, and on ten faces of other crystals ionisation energies were on average 0.8 eV too low in r²SCAN and 0.4 eV off in HSE06, and up to 1.7 and 1.1 too low."}, "notes": ["The slab was started in the crystal's magnetic order, and no other was tried at the face.", "The band edges given are the crystal's own.", "The surface stress is rough: in our test on one face of a metal, it went from 0.8 to 1.9 N/m with the mesh and the thickness.", "The moments are sizes, for each element's outermost atoms, however deep those lie. Each is within a sphere whose radius is about 0.4 of its atom's shortest bond, so a change in that bond at the face changes the value by that alone.", "The cut leaves half of one plane on each side, and a face that ends in a whole plane can have very different values.", "The cut breaks 7.7 Bi–O (2.39 Å), 3.8 Ru–O (2.00 Å) and 3.8 Sb–O (2.00 Å) bonds per nm², for the two new faces together.", "The slab's atoms weren't shaken in DFT, so any distortion that orders the orbitals at the face may have been missed. In our tests with a U on six faces whose ions have a choice of orbitals, shaking lowered two surface energies, by 12 and 23%.", "The slab is bare and stoichiometric. A learned potential (PET-OMat) chose its cut and starting positions, from which r²SCAN relaxed it, with its middle held. A reconstruction may have been missed.", "The remaining notes are on the crystal's structure and ground state.", "The ground state's two gaps alone don't show whether spin–orbit coupling has inverted the bands.", "With spin–orbit coupling a gap in r²SCAN is usually too narrow, unless the bands are inverted, so it needn't be nearer the real one than the gap without.", "The magnetic orders were compared without spin–orbit coupling, which is strong on Ru, and can change which is lowest.", "r²SCAN can choose the wrong magnetic order, or give one to a crystal that really has none."], "caution": "Some of these results are doubtful; see the notes after them.", "structure": {"cell": {"a": 5.279, "c": 9.874}, "sites": [["Bi", "2b", 0, 0, 0], ["Ru", "2c", "1/3", "2/3", 0.25], ["Sb", "2d", "2/3", "1/3", 0.25], ["O", "12i", 0.0002, 0.3682, 0.1401]], "relaxed_in": "r²SCAN", "starting_structure": "a calculated one from the Alexandria database", "slab": {"atoms": 90, "thickness_A": 22.9, "surface_cell": {"a": 5.28, "b": 9.87, "gamma": 90.0}}}, "values": {"surface_energy_J_per_m2": 0.97, "ionisation_energy_eV": 4.94, "electron_affinity_eV": 4.69, "ionisation_energy_hse06_eV": 5.96, "electron_affinity_hse06_eV": 4.2, "work_function_eV": 4.94, "gap_at_face_eV": 0.0, "tensile_surface_stress_averaged_over_directions_N_per_m": -0.1, "outer_atoms_move_out_from_slab_middle_A": {"O": {"least": -0.1, "greatest": 0.12}, "Bi": -0.29}, "moment_within_spheres_of_topmost_atoms_μB": {"Ru": 0.38}, "their_moment_within_spheres_in_the_crystal_μB": {"Ru": 1.13}}, "ground_state": {"method": "r²SCAN", "program": "dft", "energy_above_hull_meV_per_atom": 69, "magnetic_order": "antiferromagnetic"}, "notes_on_the_results": {"notes": ["Relaxing moves O atoms by up to 1.1 Å, so the values are of a face that has rearranged, and may no longer end as it was cut.", "The slab has next to no gap. That may be because its faces have states of their own, but also because its d or f electrons have filled other orbitals than in the crystal, so all its values are doubtful.", "HSE06 was run on a mesh that is coarse for a slab with no gap, so its band edges are less sure.", "The surface stress isn't converged with thickness: a thinner slab gives -0.6 N/m.", "The values leave out spin–orbit coupling, which takes the crystal's gap from 0.25 to 0.14 eV, and can move both band edges. If it inverts the bands, the real face may have states that cross the gap.", "Another cut of this face gives 0.81 J/m².", "The remaining notes are on the crystal's structure and ground state.", "Without a U, the gap in r²SCAN of a compound with moments on an open d shell can be several times too narrow."]}, "run_times": {"this_property": ["The learned potential PET-OMat, first guess at the structure, which DFT may not use (18 atoms): 9 s on 4 vCPUs (Intel Xeon).", "The learned potential PET-OMat, screening and relaxations of candidate slabs, 4 runs: from 88 s (at most 96 atoms, 1 face) to 6.6 min (at most 96 atoms, 12 faces) on 16 vCPUs, summing to 12 min.", "r²SCAN relaxation in a fixed cell, 9 runs (spin-polarised, cell with vacuum): from 2.1 min (54 atoms, 15 k-points, 9 steps) to 17 min (108 atoms, 10 k-points, 8 steps) on 16 vCPUs, summing to 75 min.", "r²SCAN single point, 15 runs (spin-polarised): from 26 s (54 atoms, 8 k-points, cell with vacuum) to 16 min (90 atoms, 66 k-points, cell with vacuum) on 16 vCPUs, summing to 58 min.", "r²SCAN single point (18 atoms, 144 k-points, spin-polarised): 2.2 min on 4 vCPUs (Intel Xeon).", "r²SCAN single point with band energies, 4 runs (bands at 22 k-points, spin-polarised, cell with vacuum): from 6.2 min (90 atoms, 18 k-points) to 30 min (90 atoms, 66 k-points) on 16 vCPUs, summing to 64 min.", "r²SCAN single point with band energies, 2 runs (18 atoms, bands at 1 k-point, spin-polarised): 29 s (48 k-points) and 36 s (75 k-points) on 4 vCPUs (Intel Xeon).", "HSE06 single point with band energies, 2 runs (18 atoms, 48 k-points, spin-polarised): 44 s (bands at 1 k-point) and 1.8 min (bands at 3 k-points) on 16 vCPUs.", "HSE06 single point, 4 runs (spin-polarised, cell with vacuum): from 5.7 min (54 atoms, 8 k-points) to 21 min (54 atoms, 12 k-points) on 16 vCPUs, summing to 51 min.", "Together these used 70 vCPU-hours.", "These runs were for 4 cuts of its faces together."]}}